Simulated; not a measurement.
{"material": "Ir(001) on Ta-ended Ta₂B(001) (CuAl₂ structure)", "family": "metal films on ceramics with which they would react", "design": {"metal": "Ir(001)", "substrate": "Ta2B(001):Ta"}, "interface": "Ir(001) on Ta-ended Ta₂B(001) (CuAl₂ structure)", "metal_structure": "fcc", "model": "A clean film on a clean face, at 0 K. It is strained to a common cell with at least six of its atoms to a layer, and never to a smaller one or a multiple of that, even where the two lattices match, so it usually meets the face at many different sites. The work of adhesion is the work to part them, or twice the metal's surface energy if that is less. The contact angle follows from it by the Young–Dupré equation.", "method": "r²SCAN+rVV10 with PAW at 450 eV, in the DFT code. The learned potential PET-MAD searched for the face's reconstruction and the film's placing, and DFT relaxed the lowest that it found, with the ceramic's lower half held and the film's outer layers rigid. There is no dipole correction. Each material's crystal and surface energy, and an insulator's band edges, were calculated once beforehand, and aren't among this design's timed runs.", "check_against_measurements": {"summary": "This method failed its check. On 45 pairs that would react, changes in the work of adhesion were 1.3 J/m² from those of liquid drops, mostly read at second hand, where 0.45 was allowed and predicting none gives 0.94. Under half of the large changes had the right sign. The drops' works were divided by 0.78, for temperature. A real drop lies on the products of its reaction, while this film lies on the unreacted crystal. The angle was not scored, and the height and any barrier are unchecked.", "properties": {}}, "warnings": ["This face's ending names its highest atoms, or an ionic crystal's highest cation, which needn't make up its whole outer plane."], "work_of_adhesion_J_per_m2": 6.68, "work_to_part_J_per_m2": 6.68, "work_to_part_before_sides_relax_J_per_m2": 7.14, "work_to_part_by_PET_MAD_J_per_m2": 5.75, "given_back_as_sides_relax_J_per_m2": {"film": 0.26, "ceramic": 0.2}, "contact_angle_degrees": 28, "metal_surface_energy_J_per_m2": 3.55, "ceramic_surface_energy_mean_of_both_faces_J_per_m2": 3.34, "first_layer_above_highest_ceramic_atom_angstrom": 2.17, "first_layer_to_nearest_ceramic_atom": {"Ir–Ta": {"least_angstrom": 2.51, "mean_angstrom": 2.56, "film_atoms": 9, "film_atoms_near_the_least": 9, "near_means_within_angstrom": 0.35}, "Ir–B": {"least_angstrom": 3.25, "mean_angstrom": 3.76, "film_atoms": 9, "film_atoms_near_the_least": 1, "near_means_within_angstrom": 0.35}}, "in_the_top_angstrom_of_a_cell_of_the_bare_face": "4 Ta", "area_angstrom2": 66.7, "film_principal_strains": [0.0041, 0.0041], "angle_as_laid_between_film_shortest_in_plane_bond_and_face_shortest_repeat_degrees": 45.0, "k_mesh": [3, 3, 1], "crystals": ["Ta₂B is indexed in I4/mcm, with a = 5.775 Å, c = 4.853 Å, as DFT relaxed it. It started from the Crystallography Open Database's entry 1511330, which PET-MAD relaxed first."], "structure_relaxed_by_PET_MAD": {"cell_angstrom": [[5.775, 5.775, 0.0], [-5.775, 5.775, 0.0], [0.0, 0.0, 26.93]], "elements": ["Ta", "Ta", "Ta", "Ta", "Ta", "Ta", "Ta", "Ta", "B", "B", "B", "B", "Ta", "Ta", "Ta", "Ta", "Ta", "Ta", "Ta", "Ta", "B", "B", "B", "B", "Ta", "Ta", "Ta", "Ta", "Ta", "Ta", "Ta", "Ta", "B", "B", "B", "B", "Ta", "Ta", "Ta", "Ta", "Ta", "Ta", "Ta", "Ta", "B", "B", "B", "B", "Ir", "Ir", "Ir", "Ir", "Ir", "Ir", "Ir", "Ir", "Ir", "Ir", "Ir", "Ir", "Ir", "Ir", "Ir", "Ir", "Ir", "Ir", "Ir", "Ir", "Ir", "Ir", "Ir", "Ir", "Ir", "Ir", "Ir", "Ir", "Ir", "Ir", "Ir", "Ir", "Ir", "Ir", "Ir", "Ir"], "positions_angstrom": [[-0.979, 3.759, 13.426], [-1.014, 9.811, 13.504], [0.978, 7.793, 13.427], [1.016, 1.742, 13.5], [-3.759, 4.795, 13.424], [1.744, 4.762, 13.499], [3.759, 6.755, 13.425], [-1.741, 6.789, 13.503], [-2.887, 2.888, 12.062], [-2.887, 8.662, 12.335], [0.001, 11.549, 12.048], [-0.001, 5.775, 12.052], [1.943, 6.728, 11.015], [-3.812, 6.756, 11.018], [-0.954, 1.946, 11.013], [-0.981, 7.74, 11.017], [-1.946, 4.823, 11.013], [3.81, 4.794, 11.017], [0.953, 9.605, 11.012], [0.981, 3.812, 11.018], [0.0, -0.001, 9.973], [0.0, 5.774, 9.97], [-2.887, 2.886, 9.899], [2.886, 2.886, 9.757], [-0.963, 3.85, 8.572], [-0.963, 9.626, 8.572], [0.963, 7.7, 8.572], [0.963, 1.925, 8.572], [-3.85, 4.812, 8.572], [1.925, 4.812, 8.572], [3.85, 6.738, 8.572], [-1.925, 6.738, 8.572], [-2.888, 2.888, 7.351], [2.888, 2.888, 7.351], [5.775, 5.775, 7.35], [-0.0, 5.775, 7.35], [1.92, 6.743, 6.147], [-3.856, 6.743, 6.147], [-0.968, 1.92, 6.148], [-0.968, 7.695, 6.148], [-1.92, 4.808, 6.148], [3.855, 4.808, 6.148], [0.967, 9.63, 6.148], [0.967, 3.854, 6.148], [-0.0, 11.55, 5.5], [-0.0, 5.774, 5.5], [-2.888, 2.888, 5.5], [2.887, 2.888, 5.5], [-2.888, 14.431, 15.308], [-0.911, 12.538, 15.717], [-4.873, 16.331, 15.713], [-4.792, 12.455, 15.716], [-2.8, 10.596, 15.701], [-6.734, 14.342, 15.702], [-0.999, 16.417, 15.715], [0.947, 14.532, 15.699], [-2.987, 18.277, 15.702], [-2.894, 16.341, 17.572], [-0.989, 14.436, 17.571], [0.952, 12.5, 17.633], [-4.8, 14.437, 17.572], [-2.896, 12.532, 17.57], [-0.965, 10.596, 17.634], [-6.734, 12.506, 17.635], [-4.83, 10.589, 17.633], [-2.895, 8.66, 17.583], [-2.893, 14.436, 19.513], [-0.968, 12.511, 19.513], [-4.818, 16.361, 19.513], [-4.818, 12.511, 19.513], [-2.893, 10.586, 19.513], [-6.743, 14.436, 19.513], [-0.968, 16.361, 19.513], [0.957, 14.436, 19.513], [-2.893, 18.286, 19.513], [-2.893, 16.361, 21.43], [-0.968, 14.436, 21.43], [0.957, 12.511, 21.43], [-4.818, 14.436, 21.43], [-2.893, 12.511, 21.43], [-0.968, 10.586, 21.43], [-6.743, 12.511, 21.43], [-4.818, 10.586, 21.43], [-2.893, 8.66, 21.43]]}, "structure_relaxed_by_DFT": {"cell_angstrom": [[5.775, 5.775, 0.0], [-5.775, 5.775, 0.0], [0.0, 0.0, 26.93]], "elements": ["Ta", "Ta", "Ta", "Ta", "Ta", "Ta", "Ta", "Ta", "B", "B", "B", "B", "Ta", "Ta", "Ta", "Ta", "Ta", "Ta", "Ta", "Ta", "B", "B", "B", "B", "Ta", "Ta", "Ta", "Ta", "Ta", "Ta", "Ta", "Ta", "B", "B", "B", "B", "Ta", "Ta", "Ta", "Ta", "Ta", "Ta", "Ta", "Ta", "B", "B", "B", "B", "Ir", "Ir", "Ir", "Ir", "Ir", "Ir", "Ir", "Ir", "Ir", "Ir", "Ir", "Ir", "Ir", "Ir", "Ir", "Ir", "Ir", "Ir", "Ir", "Ir", "Ir", "Ir", "Ir", "Ir", "Ir", "Ir", "Ir", "Ir", "Ir", "Ir", "Ir", "Ir", "Ir", "Ir", "Ir", "Ir"], "positions_angstrom": [[-0.975, 3.73, 13.4], [-1.017, 9.796, 13.461], [0.974, 7.82, 13.401], [1.016, 1.754, 13.46], [-3.731, 4.801, 13.401], [1.754, 4.759, 13.46], [3.73, 6.749, 13.4], [-1.753, 6.789, 13.461], [-2.888, 2.888, 12.062], [-2.888, 8.663, 12.319], [-0.0, 11.55, 12.144], [-0.0, 5.775, 12.144], [1.929, 6.72, 10.988], [-3.818, 6.745, 10.989], [-0.945, 1.93, 10.988], [-0.97, 7.732, 10.989], [-1.93, 4.83, 10.988], [3.818, 4.806, 10.989], [0.944, 9.621, 10.988], [0.969, 3.818, 10.989], [0.0, -0.0, 9.84], [-0.0, 5.775, 9.839], [-2.888, 2.888, 9.874], [2.888, 2.888, 9.728], [-0.963, 3.85, 8.572], [-0.963, 9.626, 8.572], [0.963, 7.7, 8.572], [0.963, 1.925, 8.572], [-3.85, 4.812, 8.572], [1.925, 4.812, 8.572], [3.85, 6.738, 8.572], [-1.925, 6.738, 8.572], [-2.888, 2.888, 7.351], [2.888, 2.888, 7.351], [5.775, 5.775, 7.35], [-0.0, 5.775, 7.35], [1.92, 6.743, 6.147], [-3.856, 6.743, 6.147], [-0.968, 1.92, 6.148], [-0.968, 7.695, 6.148], [-1.92, 4.808, 6.148], [3.855, 4.808, 6.148], [0.967, 9.63, 6.148], [0.967, 3.854, 6.148], [-0.0, 11.55, 5.5], [-0.0, 5.774, 5.5], [-2.888, 2.888, 5.5], [2.887, 2.888, 5.5], [-2.889, 14.437, 15.309], [-0.932, 12.522, 15.681], [-4.846, 16.352, 15.682], [-4.806, 12.481, 15.682], [-2.823, 10.589, 15.662], [-6.739, 14.371, 15.662], [-0.976, 16.394, 15.681], [0.958, 14.505, 15.66], [-2.957, 18.287, 15.661], [-2.894, 16.354, 17.524], [-0.973, 14.441, 17.524], [0.951, 12.5, 17.567], [-4.807, 14.433, 17.525], [-2.886, 12.52, 17.524], [-0.956, 10.598, 17.567], [-6.729, 12.503, 17.567], [-4.827, 10.596, 17.567], [-2.891, 8.662, 17.539], [-2.89, 14.437, 19.458], [-0.965, 12.512, 19.458], [-4.816, 16.362, 19.458], [-4.816, 12.512, 19.458], [-2.89, 10.586, 19.458], [-6.741, 14.437, 19.458], [-0.965, 16.362, 19.458], [0.96, 14.437, 19.458], [-2.89, 18.287, 19.458], [-2.89, 16.362, 21.375], [-0.965, 14.437, 21.375], [0.96, 12.512, 21.375], [-4.816, 14.437, 21.375], [-2.89, 12.512, 21.375], [-0.965, 10.586, 21.375], [-6.741, 12.512, 21.375], [-4.816, 10.586, 21.375], [-2.89, 8.661, 21.375]]}, "notes_on_the_results": {"warnings": ["By PET-MAD's energies of known phases, these two would react, by 0.48 eV an atom. This is their contact before any new phase has grown."]}, "run_times": ["search of a film's placings with PET-MAD (84 atoms): 44 s on 16 vCPUs (Intel Xeon).", "r²SCAN+rVV10 relaxation of a slab, 5 runs (36 to 84 atoms): 35 to 424 s each on 16 vCPUs (AMD EPYC, Intel Xeon)."]}